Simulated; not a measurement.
{"material": "amorphous Ga₀.₆Hf₀.₄O₁.₇ on GaN", "family": "amorphous insulators on GaN and silicon carbide", "design": {"channel": "GaN", "host": "Ga", "guest": "Hf", "share": 0.4, "nitrogen": 0}, "what": "one periodic stack of amorphous Ga₀.₆Hf₀.₄O₁.₇ and GaN(0001), with two interfaces", "formula": "Ga146Hf17H18N120O82", "method": "Quenched from the melt with the learned potential PET-MAD, and partly relaxed in r²SCAN with the channel's inner planes held. The barriers use this stack's line-up, HSE06 edges for the channel, and dielectric-dependent PBE0 edges for the vibrating glass. The channel is two mirrored halves, whose backs are capped with hydrogen and face each other across a gap.", "check_against_measurements": {"summary": "Barriers for holes were compared with 18 photoemission values from three groups, mostly of simple oxides on GaN. A change of insulator within one group's values was 0.63 eV off, against 1.03 eV for predicting no change, but among the metal oxides alone it was hardly better than predicting no change. Barriers for electrons failed the same check (1.6 eV off, no better than no change), and oxynitrides, the interface's own dipole and the other properties are unchecked.", "properties": {"barrier for holes": {"bar": "missed, with an error in a change of 0.63 eV, where 0.5 was allowed and predicting no change gives 1.03", "least_change_taken_as_resolved": "0.65 eV"}}, "failed": {"barrier for electrons": "an error in a change of 1.63 eV, against a bar of 0.50 and 1.60 for predicting no change"}}, "known_limit": "Against 12 measured cases on GaN and SiC, ten of this method's conduction edges were within about 0.8 eV, as often high as low. MgO's was about 3 eV too low, and that of an oxide of Al and Ti 1.5 eV too high. So a change in the barrier for electrons between insulators was no better than predicting none.", "caveats": ["By our own rule, a cell is partly crystallised if its cations' strongest Bragg peak is over half a perfect crystal's. Glassy ones have 0.15 to 0.4 of it, and some lie between.", "The hybrid's gaps of these glasses can miss those of real films by about 2 eV either way. Silica's is 9.9 eV against a measured 8.9 (Afanas'ev and Stesmans, 2000), and MgO's barriers on GaN are 2.3 eV for holes and 0.1 for electrons, against a measured 1.2 and 2.8 (Supardan and colleagues, 2019)."], "against_photoemission": "This very pair wasn't compared. In the check's Ga₂O₃ on GaN, the insulator's conduction edge over the channel's valence edge is 0.38 eV below one group's measured value, and the barrier for holes is within 0.1 eV of one group's measured value. This design may miss by another amount.", "quench_ps": 13.8, "partly_crystallised": false, "strongest_bragg_peak_of_the_cations": 0.212, "barriers_ev": {"electrons": 1.009, "holes": 1.166}, "r2scan_gap_at_one_k_point_ev": 2.295, "largest_force_left_ev_angstrom": 0.086, "structure_from_learned_potential": {"lattice_angstrom": [[9.567, 5.524, 0.0], [-9.567, 5.524, 0.0], [0.0, 0.0, 46.551]], "sites_fractional": [["Ga", 0.0025, 0.5059, 0.6035], ["Ga", 0.1697, 0.8343, 0.6013], ["Ga", 0.0012, 0.9962, 0.6036], ["Ga", 0.1673, 0.3264, 0.6018], ["Ga", 0.3303, 0.6599, 0.6019], ["Ga", 0.3361, 0.165, 0.6031], ["Ga", 0.4955, 0.4978, 0.6042], ["Ga", 0.6662, 0.8313, 0.6025], ["Ga", 0.503, 0.9993, 0.6023], ["Ga", 0.6673, 0.332, 0.6022], ["Ga", 0.8266, 0.6659, 0.602], ["Ga", 0.8321, 0.1641, 0.6038], ["N", 0.1682, 0.6677, 0.5883], ["N", 0.3366, 0.9989, 0.5883], ["N", 0.1666, 0.1596, 0.5887], ["N", 0.33, 0.4946, 0.5882], ["N", 0.4976, 0.8291, 0.5894], ["N", 0.5006, 0.3344, 0.5895], ["N", 0.6609, 0.6638, 0.5884], ["N", 0.8357, 0.9985, 0.5895], ["N", 0.6691, 0.1657, 0.5886], ["N", 0.8348, 0.5023, 0.5887], ["N", 0.999, 0.8305, 0.5897], ["N", 0.9999, 0.3341, 0.591], ["Ga", 0.1667, 0.6666, 0.5467], ["Ga", 0.3342, 0.0002, 0.5468], ["Ga", 0.1668, 0.1653, 0.5469], ["Ga", 0.3335, 0.4994, 0.5468], ["Ga", 0.4996, 0.8327, 0.5472], ["Ga", 0.5001, 0.334, 0.5475], ["Ga", 0.6654, 0.6659, 0.5469], ["Ga", 0.8339, 0.9999, 0.5473], ["Ga", 0.6673, 0.1667, 0.5469], ["Ga", 0.8338, 0.5005, 0.5471], ["Ga", 0.9997, 0.8331, 0.5471], ["Ga", 0.9997, 0.3336, 0.5478], ["N", 0.0, 0.5, 0.5332], ["N", 0.1667, 0.8333, 0.5332], ["N", 0.0, 0.0, 0.5332], ["N", 0.1667, 0.3333, 0.5332], ["N", 0.3333, 0.6667, 0.5332], ["N", 0.3333, 0.1667, 0.5332], ["N", 0.5, 0.5, 0.5332], ["N", 0.6667, 0.8333, 0.5332], ["N", 0.5, 0.0, 0.5332], ["N", 0.6667, 0.3333, 0.5332], ["N", 0.8333, 0.6667, 0.5332], ["N", 0.8333, 0.1667, 0.5332], ["Ga", 0.0, 0.5, 0.4911], ["Ga", 0.1667, 0.8333, 0.4911], ["Ga", 0.0, 0.0, 0.4911], ["Ga", 0.1667, 0.3333, 0.4911], ["Ga", 0.3333, 0.6667, 0.4911], ["Ga", 0.3333, 0.1667, 0.4911], ["Ga", 0.5, 0.5, 0.4911], ["Ga", 0.6667, 0.8333, 0.4911], ["Ga", 0.5, 0.0, 0.4911], ["Ga", 0.6667, 0.3333, 0.4911], ["Ga", 0.8333, 0.6667, 0.4911], ["Ga", 0.8333, 0.1667, 0.4911], ["N", 0.1667, 0.6667, 0.4774], ["N", 0.3333, 1.0, 0.4774], ["N", 0.1667, 0.1667, 0.4774], ["N", 0.3333, 0.5, 0.4774], ["N", 0.5, 0.8333, 0.4774], ["N", 0.5, 0.3333, 0.4774], ["N", 0.6667, 0.6667, 0.4774], ["N", 0.8333, 1.0, 0.4774], ["N", 0.6667, 0.1667, 0.4774], ["N", 0.8333, 0.5, 0.4774], ["N", 0.0, 0.8333, 0.4774], ["N", 1.0, 0.3333, 0.4774], ["Ga", 0.1667, 0.6667, 0.4354], ["Ga", 0.3333, 1.0, 0.4354], ["Ga", 0.1667, 0.1667, 0.4354], ["Ga", 0.3333, 0.5, 0.4354], ["Ga", 0.5, 0.8333, 0.4354], ["Ga", 0.5, 0.3333, 0.4354], ["Ga", 0.6667, 0.6667, 0.4354], ["Ga", 0.8333, 1.0, 0.4354], ["Ga", 0.6667, 0.1667, 0.4354], ["Ga", 0.8333, 0.5, 0.4354], ["Ga", 0.0, 0.8333, 0.4354], ["Ga", 1.0, 0.3333, 0.4354], ["N", 0.0, 0.5, 0.4216], ["N", 0.1667, 0.8333, 0.4216], ["N", 0.0, 0.0, 0.4216], ["N", 0.1667, 0.3333, 0.4216], ["N", 0.3333, 0.6667, 0.4216], ["N", 0.3333, 0.1667, 0.4216], ["N", 0.5, 0.5, 0.4216], ["N", 0.6667, 0.8333, 0.4216], ["N", 0.5, 0.0, 0.4216], ["N", 0.6667, 0.3333, 0.4216], ["N", 0.8333, 0.6667, 0.4216], ["N", 0.8333, 0.1667, 0.4216], ["Ga", 0.0, 0.5, 0.3796], ["Ga", 0.1667, 0.8333, 0.3796], ["Ga", 0.0, 0.0, 0.3796], ["Ga", 0.1667, 0.3333, 0.3796], ["Ga", 0.3333, 0.6667, 0.3796], ["Ga", 0.3333, 0.1667, 0.3796], ["Ga", 0.5, 0.5, 0.3796], ["Ga", 0.6667, 0.8333, 0.3796], ["Ga", 0.5, 0.0, 0.3796], ["Ga", 0.6667, 0.3333, 0.3796], ["Ga", 0.8333, 0.6667, 0.3796], ["Ga", 0.8333, 0.1667, 0.3796], ["N", 0.1667, 0.6667, 0.3658], ["N", 0.3333, 1.0, 0.3658], ["N", 0.1667, 0.1667, 0.3658], ["N", 0.3333, 0.5, 0.3658], ["N", 0.5, 0.8333, 0.3658], ["N", 0.5, 0.3333, 0.3658], ["N", 0.6667, 0.6667, 0.3658], ["N", 0.8333, 1.0, 0.3658], ["N", 0.6667, 0.1667, 0.3658], ["N", 0.8333, 0.5, 0.3658], ["N", 0.0, 0.8333, 0.3658], ["N", 1.0, 0.3333, 0.3658], ["H", 0.3333, 1.0, 0.3439], ["H", 0.1667, 0.1667, 0.3439], ["H", 0.3333, 0.5, 0.3439], ["H", 0.5, 0.8333, 0.3439], ["H", 0.6667, 0.6667, 0.3439], ["H", 0.6667, 0.1667, 0.3439], ["H", 0.8333, 0.5, 0.3439], ["H", 0.0, 0.8333, 0.3439], ["H", 1.0, 0.3333, 0.3439], ["Ga", 0.9973, 0.499, 0.0016], ["Ga", 0.1657, 0.8317, 0.0069], ["Ga", 0.998, 0.9989, 0.9996], ["Ga", 0.167, 0.3347, 0.9993], ["Ga", 0.335, 0.6645, 1.0], ["Ga", 0.3288, 0.1637, 0.0004], ["Ga", 0.4999, 0.4941, 0.9991], ["Ga", 0.6609, 0.8285, 0.999], ["Ga", 0.4966, 0.9948, 0.9977], ["Ga", 0.6645, 0.3306, 0.0005], ["Ga", 0.829, 0.6621, 0.9989], ["Ga", 0.8319, 0.1644, 0.0011], ["N", 0.1671, 0.6648, 0.0141], ["N", 0.333, 0.9977, 0.0141], ["N", 0.1637, 0.1669, 0.0139], ["N", 0.3343, 0.497, 0.0132], ["N", 0.4977, 0.8312, 0.014], ["N", 0.4989, 0.3297, 0.0142], ["N", 0.6633, 0.6639, 0.0136], ["N", 0.8276, 0.995, 0.0134], ["N", 0.6628, 0.1621, 0.0131], ["N", 0.8295, 0.4982, 0.0144], ["N", 0.9972, 0.8303, 0.0133], ["N", 0.9999, 0.3324, 0.0143], ["Ga", 0.1672, 0.6651, 0.0566], ["Ga", 0.3355, 0.0015, 0.0563], ["Ga", 0.1664, 0.1672, 0.0555], ["Ga", 0.3338, 0.4991, 0.0553], ["Ga", 0.5003, 0.8335, 0.0554], ["Ga", 0.5003, 0.3336, 0.0557], ["Ga", 0.6657, 0.6663, 0.0552], ["Ga", 0.8319, 0.9988, 0.0554], ["Ga", 0.6659, 0.1659, 0.0553], ["Ga", 0.8322, 0.4999, 0.0559], ["Ga", 0.9978, 0.8329, 0.0561], ["Ga", 0.0005, 0.3328, 0.0559], ["N", 0.0, 0.5, 0.0695], ["N", 0.1667, 0.8333, 0.0695], ["N", 0.0, 0.0, 0.0695], ["N", 0.1667, 0.3333, 0.0695], ["N", 0.3333, 0.6667, 0.0695], ["N", 0.3333, 0.1667, 0.0695], ["N", 0.5, 0.5, 0.0695], ["N", 0.6667, 0.8333, 0.0695], ["N", 0.5, 0.0, 0.0695], ["N", 0.6667, 0.3333, 0.0695], ["N", 0.8333, 0.6667, 0.0695], ["N", 0.8333, 0.1667, 0.0695], ["Ga", 0.0, 0.5, 0.1116], ["Ga", 0.1667, 0.8333, 0.1116], ["Ga", 0.0, 0.0, 0.1116], ["Ga", 0.1667, 0.3333, 0.1116], ["Ga", 0.3333, 0.6667, 0.1116], ["Ga", 0.3333, 0.1667, 0.1116], ["Ga", 0.5, 0.5, 0.1116], ["Ga", 0.6667, 0.8333, 0.1116], ["Ga", 0.5, 0.0, 0.1116], ["Ga", 0.6667, 0.3333, 0.1116], ["Ga", 0.8333, 0.6667, 0.1116], ["Ga", 0.8333, 0.1667, 0.1116], ["N", 0.1667, 0.6667, 0.1253], ["N", 0.3333, 1.0, 0.1253], ["N", 0.1667, 0.1667, 0.1253], ["N", 0.3333, 0.5, 0.1253], ["N", 0.5, 0.8333, 0.1253], ["N", 0.5, 0.3333, 0.1253], ["N", 0.6667, 0.6667, 0.1253], ["N", 0.8333, 1.0, 0.1253], ["N", 0.6667, 0.1667, 0.1253], ["N", 0.8333, 0.5, 0.1253], ["N", 0.0, 0.8333, 0.1253], ["N", 1.0, 0.3333, 0.1253], ["Ga", 0.1667, 0.6667, 0.1674], ["Ga", 0.3333, 1.0, 0.1674], ["Ga", 0.1667, 0.1667, 0.1674], ["Ga", 0.3333, 0.5, 0.1674], ["Ga", 0.5, 0.8333, 0.1674], ["Ga", 0.5, 0.3333, 0.1674], ["Ga", 0.6667, 0.6667, 0.1674], ["Ga", 0.8333, 1.0, 0.1674], ["Ga", 0.6667, 0.1667, 0.1674], ["Ga", 0.8333, 0.5, 0.1674], ["Ga", 0.0, 0.8333, 0.1674], ["Ga", 1.0, 0.3333, 0.1674], ["N", 0.0, 0.5, 0.1811], ["N", 0.1667, 0.8333, 0.1811], ["N", 0.0, 0.0, 0.1811], ["N", 0.1667, 0.3333, 0.1811], ["N", 0.3333, 0.6667, 0.1811], ["N", 0.3333, 0.1667, 0.1811], ["N", 0.5, 0.5, 0.1811], ["N", 0.6667, 0.8333, 0.1811], ["N", 0.5, 0.0, 0.1811], ["N", 0.6667, 0.3333, 0.1811], ["N", 0.8333, 0.6667, 0.1811], ["N", 0.8333, 0.1667, 0.1811], ["Ga", 0.0, 0.5, 0.2232], ["Ga", 0.1667, 0.8333, 0.2232], ["Ga", 0.0, 0.0, 0.2232], ["Ga", 0.1667, 0.3333, 0.2232], ["Ga", 0.3333, 0.6667, 0.2232], ["Ga", 0.3333, 0.1667, 0.2232], ["Ga", 0.5, 0.5, 0.2232], ["Ga", 0.6667, 0.8333, 0.2232], ["Ga", 0.5, 0.0, 0.2232], ["Ga", 0.6667, 0.3333, 0.2232], ["Ga", 0.8333, 0.6667, 0.2232], ["Ga", 0.8333, 0.1667, 0.2232], ["N", 0.1667, 0.6667, 0.2369], ["N", 0.3333, 1.0, 0.2369], ["N", 0.1667, 0.1667, 0.2369], ["N", 0.3333, 0.5, 0.2369], ["N", 0.5, 0.8333, 0.2369], ["N", 0.5, 0.3333, 0.2369], ["N", 0.6667, 0.6667, 0.2369], ["N", 0.8333, 1.0, 0.2369], ["N", 0.6667, 0.1667, 0.2369], ["N", 0.8333, 0.5, 0.2369], ["N", 0.0, 0.8333, 0.2369], ["N", 1.0, 0.3333, 0.2369], ["H", 0.3333, 1.0, 0.2588], ["H", 0.1667, 0.1667, 0.2588], ["H", 0.3333, 0.5, 0.2588], ["H", 0.5, 0.8333, 0.2588], ["H", 0.6667, 0.6667, 0.2588], ["H", 0.6667, 0.1667, 0.2588], ["H", 0.8333, 0.5, 0.2588], ["H", 0.0, 0.8333, 0.2588], ["H", 1.0, 0.3333, 0.2588], ["O", 0.2591, 0.5197, 0.8455], ["Hf", 0.2336, 0.518, 0.9281], ["Hf", 0.8803, 0.2587, 0.7039], ["O", 0.0577, 0.5869, 0.7458], ["Ga", 0.6489, 0.5336, 0.7712], ["O", 0.9092, 0.0492, 0.8605], ["O", 0.6681, 0.1135, 0.6939], ["O", 0.6846, 0.4363, 0.7989], ["O", 0.9972, 0.7229, 0.6868], ["O", 0.0113, 0.5576, 0.6426], ["O", 0.1072, 0.2231, 0.7732], ["O", 0.7936, 0.5503, 0.7455], ["O", 0.9979, 0.6749, 0.899], ["Ga", 0.345, 0.1293, 0.8777], ["Ga", 0.8119, 0.9712, 0.8944], ["Hf", 0.8804, 0.4122, 0.7704], ["Ga", 0.6, 0.0739, 0.7325], ["O", 0.4186, 0.9743, 0.7416], ["Hf", 0.9406, 0.478, 0.8768], ["Hf", 0.8252, 0.5139, 0.6615], ["O", 0.6092, 0.671, 0.7725], ["Hf", 0.6612, 0.6582, 0.9367], ["O", 0.4617, 0.256, 0.9067], ["O", 0.3299, 0.6511, 0.9609], ["O", 0.0948, 0.6592, 0.8488], ["O", 0.5721, 0.8876, 0.7975], ["O", 0.9825, 0.5039, 0.963], ["Ga", 0.0159, 0.7501, 0.8252], ["O", 0.7898, 0.7678, 0.7023], ["O", 0.5134, 0.4015, 0.7455], ["Ga", 0.9988, 0.2467, 0.8018], ["Ga", 0.1844, 0.7784, 0.8891], ["Ga", 0.2905, 0.0205, 0.7293], ["O", 0.2824, 0.6184, 0.6408], ["O", 0.2505, 0.4081, 0.7256], ["O", 0.9611, 0.1448, 0.9094], ["O", 0.9935, 0.011, 0.9613], ["O", 0.1224, 0.8612, 0.7493], ["O", 0.9131, 0.9005, 0.7451], ["Ga", 0.4167, 0.7485, 0.703], ["Ga", 0.1493, 0.7336, 0.7708], ["Ga", 0.0754, 0.8938, 0.666], ["O", 0.47, 0.4641, 0.8482], ["O", 0.7979, 0.7982, 0.9044], ["O", 0.3057, 0.9524, 0.8806], ["Ga", 0.1624, 0.5111, 0.7302], ["Hf", 0.6303, 0.3669, 0.7167], ["Ga", 0.6268, 0.3707, 0.8841], ["O", 0.0518, 0.3304, 0.6802], ["O", 0.2799, 0.7131, 0.9103], ["O", 0.484, 0.9608, 0.9595], ["O", 0.1839, 0.8473, 0.6419], ["O", 0.4724, 0.188, 0.7032], ["O", 0.6419, 0.9382, 0.9059], ["O", 0.828, 0.4095, 0.6969], ["O", 0.6647, 0.3215, 0.9595], ["Hf", 0.9267, 0.7351, 0.7263], ["Hf", 0.0756, 0.2591, 0.8734], ["O", 0.806, 0.6638, 0.9605], ["O", 0.8541, 0.189, 0.9608], ["Ga", 0.8495, 0.6922, 0.8822], ["O", 0.6609, 0.5075, 0.6864], ["O", 0.3791, 0.3087, 0.8018], ["O", 0.2477, 0.1326, 0.7507], ["O", 0.7673, 0.3493, 0.9019], ["Hf", 0.848, 0.3479, 0.941], ["O", 0.3484, 0.846, 0.6826], ["Ga", 0.6661, 0.9896, 0.6626], ["Hf", 0.0598, 0.0198, 0.7736], ["Hf", 0.4519, 0.7095, 0.7781], ["Ga", 0.4451, 0.505, 0.8853], ["O", 0.9023, 0.0787, 0.6962], ["O", 0.6624, 0.833, 0.6423], ["O", 0.4463, 0.5993, 0.6907], ["O", 0.7156, 0.0033, 0.7453], ["O", 0.7014, 0.3474, 0.6405], ["O", 0.8197, 0.2133, 0.7912], ["Hf", 0.6312, 0.6697, 0.6698], ["Hf", 0.407, 0.0548, 0.6693], ["O", 0.7945, 0.6637, 0.6416], ["Hf", 0.3102, 0.34, 0.7588], ["O", 0.3258, 0.5006, 0.7874], ["O", 0.1804, 0.1262, 0.8692], ["O", 0.9626, 0.337, 0.8568], ["O", 0.9731, 0.342, 0.7406], ["Ga", 0.7853, 0.9233, 0.7183], ["O", 0.2159, 0.9996, 0.6921], ["O", 0.1211, 0.2464, 0.83], ["O", 0.0363, 0.438, 0.7989], ["O", 0.6244, 0.7955, 0.9592], ["O", 0.5135, 0.473, 0.959], ["O", 0.5308, 0.012, 0.6419], ["O", 0.4715, 0.5169, 0.643], ["O", 0.8353, 0.133, 0.6436], ["Ga", 0.0089, 0.1658, 0.947], ["O", 0.0993, 0.9444, 0.8111], ["O", 0.201, 0.5859, 0.6925], ["O", 0.9049, 0.0261, 0.7988], ["O", 0.7867, 0.5184, 0.8621], ["O", 0.2717, 0.7238, 0.7957], ["O", 0.175, 0.2948, 0.6409], ["Ga", 0.7415, 0.0181, 0.7861], ["O", 0.98, 0.652, 0.7926], ["Hf", 0.2714, 0.4693, 0.6681], ["Ga", 0.3095, 0.4093, 0.8236], ["Ga", 0.4867, 0.2964, 0.9455], ["O", 0.3581, 0.6934, 0.7403], ["O", 0.0122, 0.9959, 0.6455], ["Ga", 0.5343, 0.3545, 0.8235], ["Hf", 0.4851, 0.8294, 0.9318], ["O", 0.6147, 0.8549, 0.6942], ["O", 0.1547, 0.3438, 0.9584], ["O", 0.2565, 0.39, 0.8976], ["O", 0.5168, 0.2434, 0.8545], ["O", 0.6203, 0.5261, 0.9006], ["O", 0.9359, 0.8102, 0.8515], ["Ga", 0.035, 0.0092, 0.8427], ["Ga", 0.1845, 0.6949, 0.6625], ["O", 0.0327, 0.4329, 0.9116], ["Ga", 0.0038, 0.156, 0.6605], ["Ga", 0.1698, 0.5795, 0.822], ["O", 0.4587, 0.627, 0.9151], ["O", 0.7019, 0.265, 0.7444], ["O", 0.3581, 0.1481, 0.6411], ["O", 0.3366, 0.1597, 0.9622]]}, "structure_after_r2scan": {"lattice_angstrom": [[9.567, 5.524, 0.0], [-9.567, 5.524, 0.0], [0.0, 0.0, 46.551]], "sites_fractional": [["Ga", 0.0033, 0.5076, 0.6034], ["Ga", 0.1698, 0.8356, 0.601], ["Ga", 0.0023, 0.9985, 0.6037], ["Ga", 0.169, 0.329, 0.602], ["Ga", 0.3308, 0.6613, 0.6022], ["Ga", 0.3383, 0.1665, 0.6034], ["Ga", 0.4965, 0.4998, 0.6044], ["Ga", 0.6674, 0.8331, 0.6025], ["Ga", 0.5035, 0.0005, 0.6021], ["Ga", 0.6682, 0.3331, 0.6023], ["Ga", 0.8274, 0.6672, 0.602], ["Ga", 0.8331, 0.1658, 0.6033], ["N", 0.169, 0.6691, 0.5882], ["N", 0.3374, 0.0002, 0.5883], ["N", 0.1686, 0.162, 0.589], ["N", 0.3311, 0.4966, 0.5884], ["N", 0.4985, 0.8303, 0.5894], ["N", 0.5018, 0.3362, 0.5896], ["N", 0.6617, 0.6656, 0.5885], ["N", 0.8368, 0.0, 0.5893], ["N", 0.6697, 0.1669, 0.5885], ["N", 0.8355, 0.5036, 0.5887], ["N", 0.9994, 0.8326, 0.5896], ["N", 0.0012, 0.3359, 0.5908], ["Ga", 0.1669, 0.6668, 0.5467], ["Ga", 0.3344, 0.0005, 0.5468], ["Ga", 0.1671, 0.1656, 0.5472], ["Ga", 0.3336, 0.4996, 0.5469], ["Ga", 0.4996, 0.8328, 0.5473], ["Ga", 0.5002, 0.3343, 0.5476], ["Ga", 0.6653, 0.6661, 0.547], ["Ga", 0.834, 0.9999, 0.5473], ["Ga", 0.6672, 0.1669, 0.5469], ["Ga", 0.8338, 0.5006, 0.5471], ["Ga", 0.9996, 0.8334, 0.5472], ["Ga", 0.0, 0.334, 0.5478], ["N", 0.0, 0.5, 0.5332], ["N", 0.1667, 0.8333, 0.5332], ["N", 0.0, 0.0, 0.5332], ["N", 0.1667, 0.3333, 0.5332], ["N", 0.3333, 0.6667, 0.5332], ["N", 0.3333, 0.1667, 0.5332], ["N", 0.5, 0.5, 0.5332], ["N", 0.6667, 0.8333, 0.5332], ["N", 0.5, 0.0, 0.5332], ["N", 0.6667, 0.3333, 0.5332], ["N", 0.8333, 0.6667, 0.5332], ["N", 0.8333, 0.1667, 0.5332], ["Ga", 0.0, 0.5, 0.4911], ["Ga", 0.1667, 0.8333, 0.4911], ["Ga", 0.0, 0.0, 0.4911], ["Ga", 0.1667, 0.3333, 0.4911], ["Ga", 0.3333, 0.6667, 0.4911], ["Ga", 0.3333, 0.1667, 0.4911], ["Ga", 0.5, 0.5, 0.4911], ["Ga", 0.6667, 0.8333, 0.4911], ["Ga", 0.5, 0.0, 0.4911], ["Ga", 0.6667, 0.3333, 0.4911], ["Ga", 0.8333, 0.6667, 0.4911], ["Ga", 0.8333, 0.1667, 0.4911], ["N", 0.1667, 0.6667, 0.4774], ["N", 0.3333, 1.0, 0.4774], ["N", 0.1667, 0.1667, 0.4774], ["N", 0.3333, 0.5, 0.4774], ["N", 0.5, 0.8333, 0.4774], ["N", 0.5, 0.3333, 0.4774], ["N", 0.6667, 0.6667, 0.4774], ["N", 0.8333, 1.0, 0.4774], ["N", 0.6667, 0.1667, 0.4774], ["N", 0.8333, 0.5, 0.4774], ["N", 0.0, 0.8333, 0.4774], ["N", 1.0, 0.3333, 0.4774], ["Ga", 0.1667, 0.6667, 0.4354], ["Ga", 0.3333, 1.0, 0.4354], ["Ga", 0.1667, 0.1667, 0.4354], ["Ga", 0.3333, 0.5, 0.4354], ["Ga", 0.5, 0.8333, 0.4354], ["Ga", 0.5, 0.3333, 0.4354], ["Ga", 0.6667, 0.6667, 0.4354], ["Ga", 0.8333, 1.0, 0.4354], ["Ga", 0.6667, 0.1667, 0.4354], ["Ga", 0.8333, 0.5, 0.4354], ["Ga", 0.0, 0.8333, 0.4354], ["Ga", 1.0, 0.3333, 0.4354], ["N", 0.0, 0.5, 0.4216], ["N", 0.1667, 0.8333, 0.4216], ["N", 0.0, 0.0, 0.4216], ["N", 0.1667, 0.3333, 0.4216], ["N", 0.3333, 0.6667, 0.4216], ["N", 0.3333, 0.1667, 0.4216], ["N", 0.5, 0.5, 0.4216], ["N", 0.6667, 0.8333, 0.4216], ["N", 0.5, 0.0, 0.4216], ["N", 0.6667, 0.3333, 0.4216], ["N", 0.8333, 0.6667, 0.4216], ["N", 0.8333, 0.1667, 0.4216], ["Ga", 0.0, 0.5, 0.3796], ["Ga", 0.1667, 0.8333, 0.3796], ["Ga", 0.0, 0.0, 0.3796], ["Ga", 0.1667, 0.3333, 0.3796], ["Ga", 0.3333, 0.6667, 0.3796], ["Ga", 0.3333, 0.1667, 0.3796], ["Ga", 0.5, 0.5, 0.3796], ["Ga", 0.6667, 0.8333, 0.3796], ["Ga", 0.5, 0.0, 0.3796], ["Ga", 0.6667, 0.3333, 0.3796], ["Ga", 0.8333, 0.6667, 0.3796], ["Ga", 0.8333, 0.1667, 0.3796], ["N", 0.1667, 0.6667, 0.3658], ["N", 0.3333, 1.0, 0.3658], ["N", 0.1667, 0.1667, 0.3658], ["N", 0.3333, 0.5, 0.3658], ["N", 0.5, 0.8333, 0.3658], ["N", 0.5, 0.3333, 0.3658], ["N", 0.6667, 0.6667, 0.3658], ["N", 0.8333, 1.0, 0.3658], ["N", 0.6667, 0.1667, 0.3658], ["N", 0.8333, 0.5, 0.3658], ["N", 0.0, 0.8333, 0.3658], ["N", 1.0, 0.3333, 0.3658], ["H", 0.3333, 1.0, 0.3439], ["H", 0.1667, 0.1667, 0.3439], ["H", 0.3333, 0.5, 0.3439], ["H", 0.5, 0.8333, 0.3439], ["H", 0.6667, 0.6667, 0.3439], ["H", 0.6667, 0.1667, 0.3439], ["H", 0.8333, 0.5, 0.3439], ["H", 0.0, 0.8333, 0.3439], ["H", 1.0, 0.3333, 0.3439], ["Ga", 0.9986, 0.5015, 0.0014], ["Ga", 0.1671, 0.8343, 0.0065], ["Ga", 0.9998, 0.0028, 0.9989], ["Ga", 0.169, 0.339, 0.9991], ["Ga", 0.3365, 0.6683, 0.0001], ["Ga", 0.3304, 0.1671, 0.0002], ["Ga", 0.5015, 0.497, 0.9991], ["Ga", 0.6621, 0.8314, 0.999], ["Ga", 0.4988, 0.9986, 0.9981], ["Ga", 0.6665, 0.3337, 0.0004], ["Ga", 0.8303, 0.6651, 0.9983], ["Ga", 0.8333, 0.1676, 0.001], ["N", 0.1679, 0.6672, 0.0141], ["N", 0.3342, 0.0008, 0.0139], ["N", 0.1653, 0.1703, 0.0137], ["N", 0.3363, 0.5007, 0.0131], ["N", 0.4995, 0.8344, 0.0141], ["N", 0.5009, 0.3326, 0.0142], ["N", 0.665, 0.6668, 0.0134], ["N", 0.8293, 0.998, 0.0132], ["N", 0.6651, 0.1658, 0.0132], ["N", 0.8314, 0.5016, 0.0141], ["N", 0.9984, 0.8337, 0.0128], ["N", 0.0015, 0.3354, 0.0143], ["Ga", 0.1672, 0.6655, 0.0565], ["Ga", 0.3356, 0.0019, 0.0562], ["Ga", 0.1665, 0.1677, 0.0554], ["Ga", 0.334, 0.4995, 0.0553], ["Ga", 0.5006, 0.8339, 0.0555], ["Ga", 0.5005, 0.3339, 0.0557], ["Ga", 0.6659, 0.6666, 0.0551], ["Ga", 0.8321, 0.9992, 0.0553], ["Ga", 0.6663, 0.1664, 0.0554], ["Ga", 0.8323, 0.5003, 0.0557], ["Ga", 0.9977, 0.8333, 0.0559], ["Ga", 0.0006, 0.3331, 0.0559], ["N", 0.0, 0.5, 0.0695], ["N", 0.1667, 0.8333, 0.0695], ["N", 0.0, 0.0, 0.0695], ["N", 0.1667, 0.3333, 0.0695], ["N", 0.3333, 0.6667, 0.0695], ["N", 0.3333, 0.1667, 0.0695], ["N", 0.5, 0.5, 0.0695], ["N", 0.6667, 0.8333, 0.0695], ["N", 0.5, 0.0, 0.0695], ["N", 0.6667, 0.3333, 0.0695], ["N", 0.8333, 0.6667, 0.0695], ["N", 0.8333, 0.1667, 0.0695], ["Ga", 0.0, 0.5, 0.1116], ["Ga", 0.1667, 0.8333, 0.1116], ["Ga", 0.0, 0.0, 0.1116], ["Ga", 0.1667, 0.3333, 0.1116], ["Ga", 0.3333, 0.6667, 0.1116], ["Ga", 0.3333, 0.1667, 0.1116], ["Ga", 0.5, 0.5, 0.1116], ["Ga", 0.6667, 0.8333, 0.1116], ["Ga", 0.5, 0.0, 0.1116], ["Ga", 0.6667, 0.3333, 0.1116], ["Ga", 0.8333, 0.6667, 0.1116], ["Ga", 0.8333, 0.1667, 0.1116], ["N", 0.1667, 0.6667, 0.1253], ["N", 0.3333, 1.0, 0.1253], ["N", 0.1667, 0.1667, 0.1253], ["N", 0.3333, 0.5, 0.1253], ["N", 0.5, 0.8333, 0.1253], ["N", 0.5, 0.3333, 0.1253], ["N", 0.6667, 0.6667, 0.1253], ["N", 0.8333, 1.0, 0.1253], ["N", 0.6667, 0.1667, 0.1253], ["N", 0.8333, 0.5, 0.1253], ["N", 0.0, 0.8333, 0.1253], ["N", 1.0, 0.3333, 0.1253], ["Ga", 0.1667, 0.6667, 0.1674], ["Ga", 0.3333, 1.0, 0.1674], ["Ga", 0.1667, 0.1667, 0.1674], ["Ga", 0.3333, 0.5, 0.1674], ["Ga", 0.5, 0.8333, 0.1674], ["Ga", 0.5, 0.3333, 0.1674], ["Ga", 0.6667, 0.6667, 0.1674], ["Ga", 0.8333, 1.0, 0.1674], ["Ga", 0.6667, 0.1667, 0.1674], ["Ga", 0.8333, 0.5, 0.1674], ["Ga", 0.0, 0.8333, 0.1674], ["Ga", 1.0, 0.3333, 0.1674], ["N", 0.0, 0.5, 0.1811], ["N", 0.1667, 0.8333, 0.1811], ["N", 0.0, 0.0, 0.1811], ["N", 0.1667, 0.3333, 0.1811], ["N", 0.3333, 0.6667, 0.1811], ["N", 0.3333, 0.1667, 0.1811], ["N", 0.5, 0.5, 0.1811], ["N", 0.6667, 0.8333, 0.1811], ["N", 0.5, 0.0, 0.1811], ["N", 0.6667, 0.3333, 0.1811], ["N", 0.8333, 0.6667, 0.1811], ["N", 0.8333, 0.1667, 0.1811], ["Ga", 0.0, 0.5, 0.2232], ["Ga", 0.1667, 0.8333, 0.2232], ["Ga", 0.0, 0.0, 0.2232], ["Ga", 0.1667, 0.3333, 0.2232], ["Ga", 0.3333, 0.6667, 0.2232], ["Ga", 0.3333, 0.1667, 0.2232], ["Ga", 0.5, 0.5, 0.2232], ["Ga", 0.6667, 0.8333, 0.2232], ["Ga", 0.5, 0.0, 0.2232], ["Ga", 0.6667, 0.3333, 0.2232], ["Ga", 0.8333, 0.6667, 0.2232], ["Ga", 0.8333, 0.1667, 0.2232], ["N", 0.1667, 0.6667, 0.2369], ["N", 0.3333, 1.0, 0.2369], ["N", 0.1667, 0.1667, 0.2369], ["N", 0.3333, 0.5, 0.2369], ["N", 0.5, 0.8333, 0.2369], ["N", 0.5, 0.3333, 0.2369], ["N", 0.6667, 0.6667, 0.2369], ["N", 0.8333, 1.0, 0.2369], ["N", 0.6667, 0.1667, 0.2369], ["N", 0.8333, 0.5, 0.2369], ["N", 0.0, 0.8333, 0.2369], ["N", 1.0, 0.3333, 0.2369], ["H", 0.3333, 1.0, 0.2588], ["H", 0.1667, 0.1667, 0.2588], ["H", 0.3333, 0.5, 0.2588], ["H", 0.5, 0.8333, 0.2588], ["H", 0.6667, 0.6667, 0.2588], ["H", 0.6667, 0.1667, 0.2588], ["H", 0.8333, 0.5, 0.2588], ["H", 0.0, 0.8333, 0.2588], ["H", 1.0, 0.3333, 0.2588], ["O", 0.2493, 0.5203, 0.8463], ["Hf", 0.2367, 0.5318, 0.9285], ["Hf", 0.8777, 0.2608, 0.7053], ["O", 0.0613, 0.6078, 0.745], ["Ga", 0.6549, 0.5541, 0.7708], ["O", 0.9196, 0.0667, 0.8607], ["O", 0.6621, 0.1206, 0.6927], ["O", 0.6892, 0.4586, 0.799], ["O", 0.0053, 0.7328, 0.6868], ["O", 0.0107, 0.5601, 0.6423], ["O", 0.1135, 0.2406, 0.7728], ["O", 0.7986, 0.5632, 0.7457], ["O", 0.0144, 0.6975, 0.8993], ["Ga", 0.3559, 0.1459, 0.8771], ["Ga", 0.8187, 0.9864, 0.8941], ["Hf", 0.8839, 0.4278, 0.77], ["Ga", 0.6009, 0.0861, 0.7323], ["O", 0.4211, 0.9863, 0.7419], ["Hf", 0.9484, 0.4987, 0.877], ["Hf", 0.8258, 0.5153, 0.6613], ["O", 0.6144, 0.6914, 0.7707], ["Hf", 0.6624, 0.6643, 0.9365], ["O", 0.4741, 0.2528, 0.9074], ["O", 0.3327, 0.6637, 0.9611], ["O", 0.1036, 0.6759, 0.8486], ["O", 0.5754, 0.9104, 0.7937], ["O", 0.9875, 0.5075, 0.9625], ["Ga", 0.036, 0.7796, 0.8252], ["O", 0.793, 0.771, 0.7023], ["O", 0.5186, 0.4186, 0.7459], ["Ga", 0.0018, 0.2606, 0.801], ["Ga", 0.1988, 0.7966, 0.8875], ["Ga", 0.2979, 0.0381, 0.7289], ["O", 0.2822, 0.6224, 0.6411], ["O", 0.2545, 0.423, 0.7252], ["O", 0.9637, 0.1632, 0.9093], ["O", 0.9972, 0.0204, 0.9606], ["O", 0.1309, 0.8801, 0.7495], ["O", 0.9209, 0.9128, 0.7438], ["Ga", 0.4207, 0.7579, 0.7024], ["Ga", 0.1578, 0.7515, 0.7708], ["Ga", 0.0839, 0.9042, 0.6657], ["O", 0.4737, 0.4857, 0.8477], ["O", 0.7991, 0.808, 0.9039], ["O", 0.3053, 0.9654, 0.8739], ["Ga", 0.1628, 0.5245, 0.7299], ["Hf", 0.6341, 0.3803, 0.7175], ["Ga", 0.6333, 0.3862, 0.8847], ["O", 0.0498, 0.3348, 0.6813], ["O", 0.2902, 0.7323, 0.91], ["O", 0.4911, 0.9734, 0.9596], ["O", 0.1829, 0.8493, 0.6412], ["O", 0.4761, 0.2003, 0.7045], ["O", 0.6489, 0.9518, 0.906], ["O", 0.8285, 0.4138, 0.6971], ["O", 0.6698, 0.3283, 0.9596], ["Hf", 0.938, 0.7464, 0.7262], ["Hf", 0.079, 0.2809, 0.8733], ["O", 0.808, 0.6682, 0.9599], ["O", 0.8566, 0.1954, 0.9609], ["Ga", 0.8729, 0.7218, 0.8823], ["O", 0.6609, 0.511, 0.6858], ["O", 0.3812, 0.3211, 0.8021], ["O", 0.252, 0.1513, 0.7493], ["O", 0.7758, 0.3668, 0.9019], ["Hf", 0.8506, 0.3533, 0.9406], ["O", 0.353, 0.8552, 0.6821], ["Ga", 0.6715, 0.9954, 0.6625], ["Hf", 0.0653, 0.0361, 0.7726], ["Hf", 0.4549, 0.7259, 0.7773], ["Ga", 0.4457, 0.5181, 0.8853], ["O", 0.8995, 0.0816, 0.6949], ["O", 0.6663, 0.8373, 0.6422], ["O", 0.4489, 0.6096, 0.6902], ["O", 0.7368, 0.0362, 0.7427], ["O", 0.7025, 0.3484, 0.6405], ["O", 0.8237, 0.2312, 0.7907], ["Hf", 0.6339, 0.6742, 0.6697], ["Hf", 0.4222, 0.0662, 0.6701], ["O", 0.7952, 0.665, 0.6414], ["Hf", 0.3153, 0.3568, 0.7586], ["O", 0.3325, 0.5172, 0.7879], ["O", 0.1969, 0.155, 0.8693], ["O", 0.9623, 0.3547, 0.8563], ["O", 0.9794, 0.3604, 0.7404], ["Ga", 0.7888, 0.9278, 0.718], ["O", 0.2248, 0.0107, 0.6915], ["O", 0.1194, 0.2553, 0.8298], ["O", 0.0411, 0.4536, 0.798], ["O", 0.6272, 0.8017, 0.9592], ["O", 0.5163, 0.479, 0.9591], ["O", 0.535, 0.0146, 0.6415], ["O", 0.4734, 0.5216, 0.643], ["O", 0.8378, 0.1369, 0.6429], ["Ga", 0.0138, 0.1769, 0.9468], ["O", 0.1115, 0.9707, 0.8104], ["O", 0.2014, 0.5946, 0.6923], ["O", 0.9074, 0.0414, 0.7964], ["O", 0.7948, 0.5439, 0.8641], ["O", 0.277, 0.7364, 0.796], ["O", 0.1755, 0.3012, 0.6413], ["Ga", 0.7476, 0.0386, 0.784], ["O", 0.9916, 0.6766, 0.7931], ["Hf", 0.2705, 0.4742, 0.6691], ["Ga", 0.311, 0.4208, 0.8235], ["Ga", 0.4906, 0.3028, 0.9454], ["O", 0.3603, 0.7052, 0.7398], ["O", 0.0171, 0.0032, 0.6454], ["Ga", 0.5394, 0.3766, 0.8236], ["Hf", 0.4922, 0.8421, 0.932], ["O", 0.6192, 0.8634, 0.6946], ["O", 0.1591, 0.3545, 0.9584], ["O", 0.2599, 0.4051, 0.898], ["O", 0.5257, 0.2667, 0.8544], ["O", 0.6064, 0.5249, 0.902], ["O", 0.9611, 0.8403, 0.8523], ["Ga", 0.0558, 0.0396, 0.8428], ["Ga", 0.1848, 0.7012, 0.6624], ["O", 0.0398, 0.448, 0.9108], ["Ga", 0.0048, 0.1628, 0.6606], ["Ga", 0.1715, 0.5909, 0.822], ["O", 0.4625, 0.641, 0.9154], ["O", 0.7066, 0.2771, 0.7444], ["O", 0.3683, 0.152, 0.6412], ["O", 0.338, 0.1681, 0.962]]}, "definitions": "The barrier for holes is the channel's valence edge less the insulator's, and that for electrons is the insulator's conduction edge less the channel's. By our own rule, the glass's valence edge passes over one filled level for every 20 anions, which in oxides usually puts it 0.2 to 0.7 eV under the highest, and with nitrogen can put it further. Its conduction edge passes over up to as many empty levels that are spread over fewer than ten atoms.", "run_times": ["r²SCAN and HSE06 on the channel's crystal (4 atoms): 11 s on 16 vCPUs (Intel Xeon).", "melt, quench and vibrations of the glass with PET-MAD, 6 runs (108 atoms): 5,828 to 6,264 s each on 4 vCPUs (AMD EPYC).", "r²SCAN relaxation of the glass in the DFT code, 6 runs (108 atoms): 236 to 1,474 s each on 16 vCPUs (AMD EPYC, Intel Xeon).", "levels of the glass in the DFT code, once with HSE06 and twice with dielectric-dependent PBE0, 6 runs (108 atoms): 441 to 980 s each on 16 vCPUs (AMD EPYC, Intel Xeon).", "melt and quench of the insulator on the channel with PET-MAD, 10 runs (293 atoms): 971 to 2,574 s each on 16 vCPUs (AMD EPYC, Intel Xeon).", "r²SCAN relaxation of the stack in the DFT code, 10 runs (383 atoms): 378 to 1,233 s each on 16 vCPUs (AMD EPYC, Intel Xeon)."]}